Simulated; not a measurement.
{"formula": "AgCuCdSiTe4", "space_group": "I-4", "property": "point defect", "of": {"defect": "F on Te's site"}, "method": {"name": "DD-RSH-CAM supercell at one k-point, with the atoms held where r²SCAN+rVV10 left them after a search in PBEsol, and corrected for its size", "program": "VASP 6.6.1, with our DFT code for the band gap and the permittivities, and pydefect 0.10.1 for the correction", "known_error": "Seventeen donors' levels were 0.19 eV from measured ones on average, but the six deeper than 0.1 eV were 0.4 off and the worst 1.7."}, "notes": ["Charges from +1 to −1 were calculated, in a supercell of 48 atoms whose images lie 11.5 Å apart. There, at one mean-value k-point, away from Γ, VASP relaxed ten defect structures with PBEsol, and then, with r²SCAN+rVV10, the best at each charge that the defect held. A relaxation stops, often at its first step in the second functional, once it is predicted to gain under 4 meV more in the first or 8 meV in the second, and that gain is counted. One that runs out of steps may have up to 50 meV left. The size correction (after Kumagai and Oba) uses a static permittivity of 11.9 to 12.7 by axis.", "Only the nearest neighbours are listed, so longer bonds may be left out.", "A shallow level's depth isn't the hybrid's own, since the model takes its mass and permittivity from the study in r²SCAN.", "The remaining notes are on the crystal's structure and ground state.", "r²SCAN+rVV10 puts Cu's and Ag's filled d levels too high, so such a compound's gap is typically 0.6 to 1.1 eV too narrow, and can close.", "With spin–orbit coupling a gap in r²SCAN+rVV10 is usually too narrow, so it needn't be nearer the real one than the gap without."], "caution": "Some of these results are doubtful; see the notes after them.", "structure": {"cell": {"a": 6.231, "c": 12.021}, "sites": [["Ag", "2a", 0, 0, 0], ["Cu", "2b", 0, 0, 0.5], ["Cd", "2c", 0, 0.5, 0.25], ["Si", "2d", 0, 0.5, 0.75], ["Te", "8g", 0.2151, 0.2581, 0.6214]], "relaxed_in": "r²SCAN+rVV10", "starting_structure": "a calculated one from the Open Quantum Materials Database"}, "values": {"host_band_gap_eV": 1.38, "stable_charges": [1, 0], "transition_levels": [{"charges": "+1/0", "above_valence_band_eV": 1.37, "below_conduction_band_eV": 0.01, "kind": "shallow donor"}]}, "ground_state": {"method": "r²SCAN+rVV10", "program": "our DFT code", "energy_above_hull_meV_per_atom": 12, "magnetic_order": "none"}, "notes_on_the_results": {"notes": ["VASP then ran DD-RSH-CAM on three of the defect's structures and on the perfect cell, with the atoms held. Those are the states that were stable in r²SCAN or might become so, and the hybrid hasn't tested any other charge. The valence-band top is the perfect cell's highest level, moved by r²SCAN's step from its k-point to the true top, and the gap of 1.4 eV is DD-RSH-CAM's by our DFT code. These values leave out spin–orbit coupling, which narrows the ground state's gap by 0.18 eV. DD-RSH-CAM's share of exact exchange falls from 100% at short range to 10% at long range, which is the inverse of the crystal's electronic permittivity, and is half way between at 0.4 Å. In our tests DD-RSH-CAM gives Cu₂O its measured gap, but makes those of CuCl, CuBr and CuI 0.5 to 0.8 eV too wide.", "As the Fermi level rises through the gap, the defect's charge goes from +1 to 0. (+1/0) is shallow: no deeper state of its electron was found, and a hydrogen-like model with a calculated band mass of 0.12 free-electron masses binds it by roughly 0.011 eV. No negative state was found to be stable in the gap (though the crossing (+1/−1) lies only 0.05 eV inside the conduction band).", "Counting from the valence-band top, the study from r²SCAN+rVV10's energies, in HSE06's gap of 1.2 eV, has (+1/−1) at 1.11 eV. That puts (+1/−1) 0.05 eV below HSE06's conduction-band bottom.", "At a charge of +1, it has 1 Si at 1.62 Å, where Te had 1 Si at 2.54 Å, 1 Cu at 2.55 Å, 1 Ag at 2.75 Å and 1 Cd at 2.85 Å (of which 1 Ag is now 3.93 Å away, 1 Cu is now 3.74 Å away and 1 Cd is now 3.77 Å away), and lies 1.0 Å off the site.", "At a charge of 0, DD-RSH-CAM leaves a force of 1.0 eV/Å, net of any in the perfect cell, on an atom of a localised state that misses being stable by 0.30 eV, so that state might gain up to some tenths of an eV by relaxing."]}, "run_times": {"this_property": ["Our DFT code, r²SCAN DFPT permittivity and Born charges with their ground state (8 atoms, 200 k-points, further k-points of its own for the field's response): 80 s on 16 vCPUs (AMD EPYC).", "Our DFT code, RPA@r²SCAN dielectric matrix at one q-point with its ground state (8 atoms, 4 k-points, 973 empty bands, 150 eV screening cutoff): 29 s on 16 vCPUs (AMD EPYC).", "Our DFT code, DD-RSH-CAM single point (8 atoms, 75 k-points): 91 s on 16 vCPUs (AMD EPYC).", "Our DFT code, DD-RSH-CAM's screened stand-in single point with band energies (8 atoms, 75 k-points, bands at 1 k-point): 1.9 min on 16 vCPUs (AMD EPYC).", "Our DFT code, r²SCAN single point, 2 runs (8 atoms): 13 s (36 k-points) and 16 s (200 k-points) on 4 vCPUs.", "Our DFT code, r²SCAN single point with band energies, 3 runs (8 atoms): from 21 s (5×5×5 k-mesh, bands at 3 k-points) to 62 s (5×5×5 k-mesh, bands at 87 k-points) on 4 vCPUs (Intel Xeon), summing to 1.8 min.", "Our DFT code, HSE06 single point with band energies (8 atoms, 75 k-points, bands at 1 k-point): 65 s on 16 vCPUs (AMD EPYC).", "Our DFT code, HSE06 single point (8 atoms, 75 k-points): 52 s on 16 vCPUs (AMD EPYC).", "Our DFT code, r²SCAN DFPT Γ-point phonons, permittivity and Born charges with their ground state (8 atoms, 200 k-points, further k-points of its own for the field's response): 1.9 min on 16 vCPUs (AMD EPYC).", "pydefect, finite-size charge corrections, 11 runs: 2 to 3 s each on 4 vCPUs, summing to 26 s.", "Its runs, timed or not, include those on the perfect crystal, and the semilocal search for the defect's structures."]}}